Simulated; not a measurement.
{"film": "organosilicate glass (SiCOH) with one methyl group to three Si", "guest": "Rh", "charge": "0", "method": "Plane-wave PAW DFT in our DFT code, at Γ, in fixed periodic cells with one added atom of the guest. Many starts were proposed by a learned potential, and r²SCAN found every structure here, with a cutoff of 330 eV, coarse grids and a held total spin. Energies are single points at those structures, with a free spin and the program's search for lower electronic states, in r²SCAN, r²SCAN+rVV10 and PBEsol at 570 eV, and in HSE06 and DD-PBE0 at 510 eV. (The cutoffs are smooth, and the program's warnings quote their upper ends, 10% higher.) Another method may prefer another site, spin or path than r²SCAN's. DD-PBE0 is PBE0 with 1/ε∞ of exact exchange, here 0.48. A full shell with a wide gap was tested for a magnetic state only in r²SCAN. There is no spin–orbit coupling, and no thermal or zero-point term. A cell's highest filled and lowest empty Kohn–Sham levels are given where they lie at the guest, shifted for its images, which can put them outside the gap.", "cells": "The film is modelled by 5 periodic cells, with no surface, which were chosen from 12 for a low energy and a wide gap. Each was built from chosen groups, with no dangling bond, by Wooten, Winer and Weaire's bond switching on our own rough springs, at a chosen 1.72 g/cm³, so its chemistry is assumed, and a deposited film has more defects. The learned potential PET-MAD-S 1.6 then relaxed each, with or without a brief anneal, and kept whichever of 60 or more local disturbances lowered it, and r²SCAN+rVV10 relaxed it to zero stress. This record uses 3 of them.", "check_against_measurements": "This film and charge haven't been checked. In the method's main check, which it missed, singly charged ions' barriers in SiO₂ and As₂Se₃ were about a quarter too low. Six looser comparisons were from 56% too low to 31% too high, and four disputed or doubtful measurements were missed by factors of 2 to 9.", "known_errors": "Cells' barriers scatter by a median 21% of their mean. A missed chain leaves a barrier too high, and a missed site too low. Searched twice as hard from another seed, 11 barriers under 2.8 eV moved by a mean of 7% (37% at worst). Higher ones are usually too high: 11 moved by a mean of 12% (39% at worst), mostly downwards. The RPA, at r²SCAN's structures, differed from 113 full shells' barriers by a mean of 4%, and VASP's r²SCAN from 14 barriers by 1%. In cells four times as large, 9 barriers at charge +1 moved by a mean of 1.4%, and 3 other saddles weren't found again. Real films have rarer and deeper traps, and other defects, than a few small cells do.", "film_alone": {"atoms_in_a_cell": {"Si": 30, "C": 10, "O": 55, "H": 30}, "density_g_per_cm3": 1.79, "r²SCAN_permittivity_at_Γ_as_a_median_of_three_cells": {"static": 3.27, "optical": 2.07}, "gap_at_Γ_eV": {"r²SCAN": 6.36, "r²SCAN+rVV10": 6.22, "PBEsol": 5.68, "HSE06": 7.25, "DD-PBE0": 10.12}}, "definitions": "A cell's barrier is the highest top on the lowest chain of hops found that takes the guest from its lowest site to a site at least 10 Å away, and counts from the lowest site. The search, in r²SCAN, pulled the guest from the low sites in many directions, ran elastic bands between some of them, converged the saddles that mattered, and relaxed to both sides of each. The other methods were run only at the first site and r²SCAN's one or two highest tops, so they can miss their own highest. It's that atom's own barrier, with no field and no other defect. The charge is the whole cell's, and the barrier has no correction for its images. The film's strain energy is that of its atoms as they stand, with the guest taken away, over the untouched film. Its lasting change compares the last site with the first, each emptied and relaxed. Two of the film's atoms count as bonded up to 0.33 Å over their covalent radii's sum, unless both are Si, Ge, B or P and they share two or more N, O or C neighbours. A bond is listed as broken or made only if their distance also changes by over 0.5 Å, and a metal's contacts with metals, Si or Ge aren't listed.", "this_charge's_mean_energy_over_the_stablest_at_mid-gap_eV": {"r²SCAN": 0.0, "HSE06": 0.0}, "mean_barrier_eV": {"r²SCAN": 1.52, "r²SCAN+rVV10": 1.5, "PBEsol": 1.59, "HSE06": 1.4, "DD-PBE0": 1.23}, "methods_spread_percent_of_r²SCAN's": 24, "methods_agree_on_the_cells'_order": false, "rates": {"about": "log₁₀ of the rate a second of such a move, from each method's mean barrier, with an assumed prefactor of 10¹³ a second, no field, and the film and the charge unchanged. An error of 0.2 eV is 1.5 powers of ten at 400 °C.", "100 °C": {"r²SCAN": -7.5, "r²SCAN+rVV10": -7.3, "PBEsol": -8.5, "HSE06": -5.9, "DD-PBE0": -3.6, "r²SCAN's_slowest_and_fastest_cells": [-8.6, -6.8]}, "400 °C": {"r²SCAN": 1.6, "r²SCAN+rVV10": 1.8, "PBEsol": 1.1, "HSE06": 2.5, "DD-PBE0": 3.8, "r²SCAN's_slowest_and_fastest_cells": [1.0, 2.0]}}, "by_cell": {"cell 1": {"search": "5 paths that a learned potential proposed, 293 pulls (16 of them drawing together atoms of the film that had lost a bond) and 9 bands met 176 sites and 43 converged saddles, in 11,969 force calls, of which the last 3,785 gained little or nothing.", "barrier_eV": {"r²SCAN": 1.47, "r²SCAN+rVV10": 1.47, "PBEsol": 1.62, "HSE06": 1.23, "DD-PBE0": 1.03}, "r²SCAN": {"lowest_site": {"film's_bonds_changed": {"broken": {"Si–C": 1}}, "neighbours_Å": "H 1.96, C 2.03, Si 2.22, O 2.49, O 2.61", "guest's_Bader_charge_e": -0.25, "cell's_moment_μB": 1.0, "guest's_Hirshfeld_moment_μB": 0.87, "highest_filled_level": {"over_the_film's_valence_edge_eV": 2.36, "share_on_the_guest": 0.8}, "lowest_empty_level": {"over_the_film's_valence_edge_eV": 4.32, "share_on_the_guest": 0.77}, "film's_strain_energy_eV": 4.12, "atoms_within_3.6_Å_of_the_guest_xyz": "H -1.84 0.65 -0.17; C 1.87 -0.77 -0.20; Si -0.14 -1.06 1.95; O 1.12 2.19 0.41; H 2.12 -0.67 -1.26; H 2.53 -0.15 0.41; O 0.23 1.69 -1.97; C -2.16 1.41 0.59; H 2.02 -1.82 0.08; Si 1.35 2.53 -1.16; Si -1.56 1.27 2.36; O -1.38 -0.29 2.79; H -2.00 2.40 0.17; O 1.20 -0.83 2.86; O -0.15 2.06 2.65; O -0.39 -2.70 1.99; H -3.24 1.23 0.63; Si 0.91 2.94 1.84; H -2.37 0.20 -2.70"}, "highest_top": {"distance_from_the_lowest_site_Å": 7.9, "film's_bonds_changed_since_then": {"made": {"Si–C": 1}}, "neighbours_Å": "H 1.76, H 1.91, H 2.05", "guest's_Bader_charge_e": 0.14, "cell's_moment_μB": 1.0, "guest's_Hirshfeld_moment_μB": 0.92, "highest_filled_level": {"over_the_film's_valence_edge_eV": 4.07, "share_on_the_guest": 0.8}, "lowest_empty_level": {"over_the_film's_valence_edge_eV": 5.12, "share_on_the_guest": 0.76}, "film's_strain_energy_eV": 0.34, "atoms_within_3.6_Å_of_the_guest_xyz": "H 0.12 1.72 0.36; H 0.29 -0.86 1.68; H -1.51 -0.70 1.20; C -0.76 -1.31 1.78; C 1.24 2.07 0.32; H -0.73 -2.32 1.39; H 1.72 1.87 1.28; O -2.15 0.14 -2.04; O 2.85 0.18 -1.16; Si 2.36 1.74 -1.10; H 1.03 3.15 0.29; O 1.39 -1.33 -2.76; O -2.48 -2.29 -0.97; H -0.59 2.90 2.03"}, "hops": [{"top_eV": 1.44, "neighbours_at_the_top_Å": "H 1.61, H 1.82", "next_site_eV": 0.63, "neighbours_there_Å": "H 1.54, H 1.91, C 2.06, O 2.42", "guest_moves_Å": 3.1, "film's_largest_move_Å": 2.9, "lesser_sites_passed": 1}, {"top_eV": 0.99, "neighbours_at_the_top_Å": "H 1.52, C 2.03, O 2.63", "next_site_eV": 0.75, "neighbours_there_Å": "H 1.52, C 2.03, O 2.34, O 2.64", "guest_moves_Å": 2.6, "film's_largest_move_Å": 2.8, "lesser_sites_passed": 2}, {"top_eV": 0.96, "neighbours_at_the_top_Å": "H 1.52, C 2.03, H 2.16, O 2.44", "next_site_eV": 0.64, "neighbours_there_Å": "H 1.52, C 2.05, O 2.37, O 2.58", "guest_moves_Å": 3.5, "film's_largest_move_Å": 3.8, "lesser_sites_passed": 2}, {"top_eV": 1.39, "neighbours_at_the_top_Å": "H 1.95, H 2.04, O 2.26, O 2.62", "next_site_eV": 1.07, "neighbours_there_Å": "H 1.67, O 2.32, O 2.52", "guest_moves_Å": 0.1, "film's_largest_move_Å": 2.9, "lesser_sites_passed": 1}, {"top_eV": 1.47, "neighbours_at_the_top_Å": "H 1.76, H 1.91, H 2.05", "next_site_eV": 1.24, "neighbours_there_Å": "H 1.74, H 1.94, O 2.31", "guest_moves_Å": 2.1, "film's_largest_move_Å": 0.9}, {"top_eV": 1.46, "neighbours_at_the_top_Å": "H 1.80, H 1.94, H 2.26", "next_site_eV": 1.23, "neighbours_there_Å": "H 1.82, H 1.90, H 2.08, H 2.15", "guest_moves_Å": 2.5, "film's_largest_move_Å": 0.7, "lesser_sites_passed": 2}], "film's_bonds_changed_at_the_end": {"made": {"Si–C": 1}}, "lasting_change_in_the_film_eV": 0.0}}, "cell 2": {"search": "10 paths that a learned potential proposed, 192 pulls and 10 bands met 150 sites and 49 converged saddles, in 9,065 force calls, of which the last 3,771 gained little or nothing.", "barrier_eV": {"r²SCAN": 1.5, "r²SCAN+rVV10": 1.49, "PBEsol": 1.65, "HSE06": 1.36, "DD-PBE0": 1.19}, "r²SCAN": {"lowest_site": {"film's_bonds_changed": {"broken": {"Si–C": 1}}, "neighbours_Å": "C 2.01, Si 2.22, O 2.42, O 2.66", "guest's_Bader_charge_e": -0.27, "cell's_moment_μB": 1.0, "guest's_Hirshfeld_moment_μB": 0.87, "highest_filled_level": {"over_the_film's_valence_edge_eV": 2.65, "share_on_the_guest": 0.87}, "lowest_empty_level": {"over_the_film's_valence_edge_eV": 4.61, "share_on_the_guest": 0.76}, "film's_strain_energy_eV": 4.08, "atoms_within_3.6_Å_of_the_guest_xyz": "C 1.47 -1.00 -0.93; Si -1.26 -0.29 -1.80; O 0.99 2.20 -0.13; H 2.26 -1.00 -0.17; H 1.84 -0.47 -1.82; O -0.21 1.72 2.02; H 1.24 -2.03 -1.22; H 1.06 -2.58 1.02; O -2.10 1.08 -2.18; Si 0.73 2.85 1.33; O -0.45 -0.72 -3.18; O -2.47 -1.40 -1.71; H -0.33 -2.78 2.10; Si 1.44 2.80 -1.59"}, "highest_top": {"distance_from_the_lowest_site_Å": 1.5, "film's_bonds_changed_since_then": {"made": {"Si–C": 1}}, "neighbours_Å": "H 1.78, H 1.90, H 2.24, O 2.46", "guest's_Bader_charge_e": 0.1, "cell's_moment_μB": 1.0, "guest's_Hirshfeld_moment_μB": 0.91, "highest_filled_level": {"over_the_film's_valence_edge_eV": 4.09, "share_on_the_guest": 0.83}, "lowest_empty_level": {"over_the_film's_valence_edge_eV": 5.54, "share_on_the_guest": 0.73}, "film's_strain_energy_eV": 0.6, "atoms_within_3.6_Å_of_the_guest_xyz": "H 1.09 0.30 -1.37; H -0.49 -1.81 0.27; H 1.25 -1.83 -0.35; O 0.07 2.34 0.76; C 0.44 -2.44 0.06; C 0.72 -0.02 -2.41; O -1.65 0.98 2.18; Si -0.27 1.82 2.27; H 1.01 -1.06 -2.56; O 0.91 0.87 2.78; H 0.76 -2.84 1.02; Si -0.91 0.19 -3.23; H 1.43 0.57 -3.01; O 1.28 2.84 -1.45; H 2.75 -1.55 1.38; O -2.13 -0.76 -2.76; Si 1.03 3.42 0.03"}, "hops": [{"top_eV": 1.5, "neighbours_at_the_top_Å": "H 1.78, H 1.90, H 2.24, O 2.46", "next_site_eV": 1.01, "neighbours_there_Å": "H 1.79, H 1.96, H 1.96", "guest_moves_Å": 2.3, "film's_largest_move_Å": 3.4, "lesser_sites_passed": 3}, {"top_eV": 1.48, "neighbours_at_the_top_Å": "O 2.30, O 2.32", "next_site_eV": 0.23, "neighbours_there_Å": "C 2.01, H 2.06, Si 2.23", "guest_moves_Å": 4.5, "film's_largest_move_Å": 2.3, "lesser_sites_passed": 6}, {"top_eV": 0.89, "neighbours_at_the_top_Å": "C 2.06, H 2.22, Si 2.23, C 2.24, Si 2.50", "next_site_eV": 0.07, "neighbours_there_Å": "C 2.02, Si 2.23, O 2.42", "guest_moves_Å": 2.9, "film's_largest_move_Å": 2.7, "lesser_sites_passed": 3}, {"top_eV": 1.3, "neighbours_at_the_top_Å": "H 1.55, H 1.92, H 2.13", "next_site_eV": 0.89, "neighbours_there_Å": "H 1.51, C 2.03, H 2.08, H 2.17", "guest_moves_Å": 1.8, "film's_largest_move_Å": 3.5, "lesser_sites_passed": 4}, {"top_eV": 1.43, "neighbours_at_the_top_Å": "H 1.59, H 1.92, H 2.07, H 2.14", "next_site_eV": 0.71, "neighbours_there_Å": "H 1.53, C 2.04, H 2.12, H 2.14, H 2.17", "guest_moves_Å": 5.1, "film's_largest_move_Å": 1.6, "lesser_sites_passed": 10}, {"top_eV": 1.44, "neighbours_at_the_top_Å": "H 1.58, H 1.76", "next_site_eV": 0.43, "neighbours_there_Å": "C 2.01, Si 2.23", "guest_moves_Å": 2.4, "film's_largest_move_Å": 2.8, "lesser_sites_passed": 5}], "film's_bonds_changed_at_the_end": {"broken": {"Si–C": 1}, "made": {"Si–C": 1}}, "lasting_change_in_the_film_eV": 0.0}}, "cell 3": {"search": "373 pulls and 18 bands met 211 sites and 31 converged saddles, in 14,834 force calls, of which the last 4,474 gained little or nothing.", "barrier_eV": {"r²SCAN": 1.6, "r²SCAN+rVV10": 1.53, "PBEsol": 1.51, "HSE06": 1.61, "DD-PBE0": 1.45}, "r²SCAN": {"lowest_site": {"film's_bonds_changed": {"broken": {"Si–C": 1}}, "neighbours_Å": "C 2.02, Si 2.22, O 2.33", "guest's_Bader_charge_e": -0.24, "cell's_moment_μB": 1.0, "guest's_Hirshfeld_moment_μB": 0.9, "highest_filled_level": {"over_the_film's_valence_edge_eV": 2.61, "share_on_the_guest": 0.85}, "lowest_empty_level": {"over_the_film's_valence_edge_eV": 4.16, "share_on_the_guest": 0.81}, "film's_strain_energy_eV": 3.93, "atoms_within_3.6_Å_of_the_guest_xyz": "C -1.76 0.92 -0.34; Si -0.91 -0.66 1.92; O 2.08 -1.05 -0.08; H -1.74 1.13 -1.42; H -1.81 1.88 0.20; H -2.68 0.36 -0.13; O 0.51 -2.76 -1.24; Si 1.65 -2.62 -0.10; O -2.10 -1.79 1.69; O -1.51 0.57 2.81; H 1.26 2.15 2.15; O 0.11 -1.44 2.99; O 3.10 1.36 -0.25; Si 3.42 -0.14 0.28; H -0.39 2.76 2.04; H 0.83 3.31 0.89; O 1.09 -3.17 1.29"}, "highest_top": {"distance_from_the_lowest_site_Å": 3.7, "film's_bonds_changed_since_then": {"made": {"Si–C": 1}}, "neighbours_Å": "H 1.76, O 2.27, O 2.64, Si 2.87", "guest's_Bader_charge_e": 0.15, "cell's_moment_μB": 1.0, "guest's_Hirshfeld_moment_μB": 0.96, "highest_filled_level": {"over_the_film's_valence_edge_eV": 3.55, "share_on_the_guest": 0.79}, "lowest_empty_level": {"over_the_film's_valence_edge_eV": 4.99, "share_on_the_guest": 0.8}, "film's_strain_energy_eV": 0.93, "atoms_within_3.6_Å_of_the_guest_xyz": "H -0.61 1.24 -1.08; O -1.28 -0.05 1.86; C 0.29 1.91 -1.39; H 1.19 1.35 -1.68; Si -2.51 0.09 0.69; O -0.46 -2.55 -0.47; Si -1.64 -1.86 -1.43; O 1.92 -0.54 2.11; O -2.68 -1.05 -0.50; H -0.12 -0.51 -2.90; H -0.14 2.30 -2.32; O 0.61 2.97 1.32; C -1.10 -0.98 -2.97; H -2.18 2.51 0.75; Si 0.74 3.31 -0.28; C -2.87 1.85 0.23; H -2.78 2.05 -0.84"}, "hops": [{"top_eV": 1.6, "neighbours_at_the_top_Å": "H 1.76, O 2.27, O 2.64, Si 2.87", "next_site_eV": 0.48, "neighbours_there_Å": "C 2.02, H 2.11, Si 2.22, O 2.60", "guest_moves_Å": 3.7, "film's_largest_move_Å": 2.6, "lesser_sites_passed": 7}, {"top_eV": 1.43, "neighbours_at_the_top_Å": "H 1.82, H 1.90, O 2.28, O 2.34, Si 2.39, Si 2.58", "next_site_eV": 1.11, "neighbours_there_Å": "H 1.76, O 2.23, O 2.41, Si 2.44", "guest_moves_Å": 2.4, "film's_largest_move_Å": 2.2, "lesser_sites_passed": 1}, {"top_eV": 1.36, "top_is": "the highest point of a pull or a band, as no saddle converged", "neighbours_at_the_top_Å": "H 1.83, H 1.95, H 2.20, O 2.23, Si 2.74", "next_site_eV": 0.81, "neighbours_there_Å": "H 1.53, H 2.06, C 2.06, O 2.44, O 2.53", "guest_moves_Å": 1.2, "film's_largest_move_Å": 1.6, "lesser_sites_passed": 1}, {"top_eV": 1.11, "neighbours_at_the_top_Å": "H 1.53, C 2.04, H 2.22", "next_site_eV": 0.8, "neighbours_there_Å": "H 1.54, H 1.94, C 2.05, O 2.47", "guest_moves_Å": 2.3, "film's_largest_move_Å": 2.2, "lesser_sites_passed": 1}, {"top_eV": 1.07, "neighbours_at_the_top_Å": "H 1.53, C 2.02, O 2.56", "next_site_eV": 0.81, "neighbours_there_Å": "H 1.52, C 2.05, H 2.13, O 2.41", "guest_moves_Å": 1.6, "film's_largest_move_Å": 1.9}, {"top_eV": 1.24, "neighbours_at_the_top_Å": "H 1.52, H 1.98, C 2.01", "next_site_eV": 1.01, "neighbours_there_Å": "H 1.52, C 2.04, H 2.17, O 2.44", "guest_moves_Å": 2.0, "film's_largest_move_Å": 2.5}], "film's_bonds_changed_at_the_end": {"broken": {"C–H": 1}, "made": {"Si–C": 1}}, "lasting_change_in_the_film_eV": 0.0}}}, "run_times": ["further relaxations at one charge, in r²SCAN at the searches' cutoff, in our DFT code, 3 runs (126 atoms): 179 to 193 s each on one H100.", "a stretch of the search for hops, in r²SCAN at the searches' cutoff, in our DFT code, 5 runs (126 atoms): 1,014 to 4,079 s each on one H100.", "searches for saddles and their ends with a learned potential, and not DFT, 4 runs (126 atoms): 457 to 677 s each on one shared H100.", "saddles from proposed paths, in r²SCAN at the searches' cutoff, in our DFT code, 2 runs (126 atoms): 224 to 552 s each on one H100.", "single points in r²SCAN, with the search for lower states, in our DFT code, 9 runs (125 to 126 atoms): 202 to 1,408 s each on 8 vCPUs (AMD EPYC 9755, Intel Xeon).", "single points in r²SCAN, then r²SCAN+rVV10, then PBEsol, with the search for lower states, in our DFT code, 9 runs (126 atoms): 207 to 583 s each on 8 vCPUs (AMD EPYC 9755, Intel Xeon).", "single points in HSE06, then DD-PBE0, with the search for lower states, in our DFT code, 9 runs (126 atoms): 29 to 52 s each on one H100.", "relaxations of the film with the guest taken out, in r²SCAN at the searches' cutoff, in our DFT code, 3 runs (125 atoms): 195 to 766 s each on 4 vCPUs (AMD EPYC 9755, Intel Xeon).", "bands that could complete a lower chain, in r²SCAN at the searches' cutoff, in our DFT code (126 atoms): 206 s on one H100."]}